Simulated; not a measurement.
{"formula": "Rb2Ni2PtSe4", "space_group": "Fmmm", "property": "relaxed structure and formation energy", "method": {"name": "r²SCAN+rVV10", "program": "dft"}, "notes": ["A learned potential took the relaxation's first steps, and DFT finished it. No distortion of lower symmetry was looked for, except any that an order of spins or orbitals brings, so the crystal may be unstable against one.", "The values with spin–orbit coupling rest on a further run, with no atom moved. All the others leave it out.", "The hull is built from a list of measured and predicted phases of these elements, in the same method. Most of those were relaxed by a learned potential and then loosely by DFT, which in a few left the potential's cell as it was.", "In our tests the cohesive energies of 22 transition metals missed by 0.4 eV per atom on average, and a compound carries its elements' errors in proportion.", "Our list of phases has no other structure of this formula, so none was compared."], "caution": "Some of these results are doubtful; see the notes after them.", "structure": {"cell": {"a": 6.036, "b": 11.022, "c": 13.326}, "sites": [["Rb", "8i", 0, 0, 0.3483], ["Ni", "8e", 0.25, 0.25, 0], ["Pt", "4a", 0, 0, 0], ["Se", "16m", 0, 0.1726, 0.117]], "relaxed_in": "r²SCAN+rVV10", "before_relaxation": {"source": "a calculated one from the Open Quantum Materials Database", "space_group": "Fmmm", "cell": {"a": 6.17, "b": 11.195, "c": 13.758}, "sites": [["Rb", "8i", 0, 0, 0.3517], ["Ni", "8e", 0.25, 0.25, 0], ["Pt", "4a", 0, 0, 0], ["Se", "16m", 0, 0.1733, 0.1133]]}}, "values": {"formation_energy_eV_per_atom": -0.753, "energy_above_hull_meV_per_atom": 9, "cohesive_energy_eV_per_atom": 3.91, "band_gap_eV": 0.84, "gap_is_direct": false, "least_direct_gap_eV": 1.03, "density_g_per_cm3": 5.99, "volume_Å3_per_atom": 24.63, "magnetic_order": "none", "formation_energy_with_spin_orbit_eV_per_atom": -0.743, "band_gap_with_spin_orbit_eV": 0.83, "least_direct_gap_with_spin_orbit_eV": 1.01, "dimensions_of_bonding": 3, "is_polar": false, "nearest_neighbours_Å": {"Ni–Se": 2.33, "Pt–Se": 2.46, "Rb–Se": 3.6}, "neighbours": {"Rb": "8 Se (4 at 3.60, 2 at 3.62 and 2 at 3.64 Å) and 2 Pt at 3.63 Å", "Ni": "4 Se at 2.33 Å [NiSe₄ square, angles 84 to 96°]", "Pt": "4 Se at 2.46 Å [PtSe₄ square, angles 79 to 101°]", "Se": "2 Ni at 2.33 Å, 1 Pt at 2.46 Å and 4 Rb (2 at 3.60, 1 at 3.62 and 1 at 3.64 Å)"}, "shortest_distances_of_other_pairs_Å": {"Ni–Ni": 3.02, "Ni–Pt": 3.14, "Rb–Ni": 3.74, "Rb–Rb": 4.0}, "lowest_mixture_of_other_formulas": [{"formula": "Rb2Ni3Se4", "space_group": "Fddd", "share_of_atoms": 0.636, "formation_energy_eV_per_atom": -0.749, "structure_is_from": "the Materials Project"}, {"formula": "RbPt2Se3", "space_group": "R-3m", "share_of_atoms": 0.242, "formation_energy_eV_per_atom": -0.727, "structure_is_from": "the Materials Project"}, {"formula": "Rb2PtSe2", "space_group": "Immm", "share_of_atoms": 0.101, "formation_energy_eV_per_atom": -1.057, "structure_is_from": "the Materials Project"}, {"formula": "NiPt", "space_group": "P4/mmm", "share_of_atoms": 0.02, "formation_energy_eV_per_atom": -0.127, "structure_is_from": "the Materials Project"}], "energy_above_that_mixture_meV_per_atom": 9}, "notes_on_the_results": {"notes": ["Through its 4 Se, Ni shares edges with 2 Ni and 2 Pt. Through its 4 Se, Pt shares edges with 4 Ni. That count leaves out Rb.", "The formation energy is relative to bcc Rb, ferromagnetic fcc Ni, fcc Pt and trigonal Se.", "No moments survive from a start with parallel spins.", "The band gap is indirect, from a point near k = (0.67, 0, 0) to a point near k = (0.47, 0, 1). The least direct gap lies at a point near k = (0.44, 1, 0). Here k is in the reciprocal axes of the conventional cell.", "At its size, the gap in r²SCAN+rVV10 is typically 20 to 40% too narrow, by our tests, and can be under half the real one."], "on_the_method": {"known_error": "On compounds with a large volume per atom in our tests, it missed measured formation enthalpies by 0.06 eV per atom and volumes by 1.7% on average. Its competing phases and elements may have used any of our builds. Put on one zero, their energies agreed within 0.13 meV per atom in nine of ten, but about one magnetic run in fifty ended in another state."}}, "run_times": {"relaxation_and_ground_state": ["The learned potential PET-OMat, first guess at the structure, which DFT may not use (9 atoms): 9 s on 4 vCPUs (Intel Xeon).", "r²SCAN+rVV10 single point, 3 runs (9 atoms): from 10 s (4×4×4 k-mesh) to 33 s (45 k-points, spin-polarised) on 4 vCPUs (Intel Xeon), summing to 60 s.", "r²SCAN+rVV10 relaxation (9 atoms, 45 k-points, 7 steps): 30 s on 4 vCPUs (Intel Xeon).", "r²SCAN+rVV10 single point with band energies (9 atoms, 5×5×5 k-mesh, bands at 119 k-points): 14 s on 16 vCPUs (Intel Xeon).", "r²SCAN+rVV10 single point with band energies, 2 runs (9 atoms, 5×5×5 k-mesh): 13 s (bands at 15 k-points) and 40 s (bands at 46 k-points) on 4 vCPUs (Intel Xeon).", "r²SCAN+rVV10+SOC single point with band energies (9 atoms, 4×4×4 k-mesh, bands at 14 k-points): 18 s on 16 vCPUs (Intel Xeon).", "Together these used 19 vCPU-minutes."]}}